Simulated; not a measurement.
{"property": "core-level binding energies and their shifts (XPS)", "surface": "bare NiAl(110)", "species": "CF3COOH (trifluoroacetic acid), adsorbed whole. 2 of its O are each bonded to 1 Al of the surface; 1 of its C is bonded to 1 Ni of the surface.", "structure_from": "r²SCAN+rVV10 in our DFT code relaxed it, after a search with a learned potential. It's the lowest structure found in which the adsorbate stays whole, and its reactions, which may lead lower, weren't searched for. In that functional it lies at -1.38 eV from the clean slab and the free adsorbate.", "series": ["Core levels after adsorption of the carboxylic acids, RCOOH, on bare NiAl(110), changing the group R", "Core levels after adsorption of CF3COOH on bare silicides and aluminides, changing the compound"], "slab": "The slab was cut from the bulk crystal, with 4 atomic layers. The lowest 2 are held at the bulk's places. Here its cell has 32 Ni, 32 Al, 2 O, 2 C, 3 F and H in all, on 0.92 nm², which makes 1.08 of the added species per nm².", "definition": "A binding energy is the energy that takes one electron out of that atom's core shell, with the other electrons relaxed and the nuclei held, as in the main line of an X-ray photoelectron spectrum (XPS). It counts from the Fermi level. For a shift from a gas, the clean face's work function is added. A shift is this line less the other, so that a positive one is a higher binding energy. Its initial-state part is the change in the depth of the shell's Kohn–Sham level without a hole, and its final-state part is the rest, which is negative where the hole is better screened. Satellites, multiplets and vibrations are left out.", "method": "Plane-wave PAW DFT in VASP 6.6.1, in r²SCAN, RPBE and PBEsol, all on that one structure, with a cutoff of 450 eV, real-space projectors, Gaussian smearing of 0.15 eV, a Γ-centred 3×3 mesh, and the Coulomb kernel cut off across the vacuum. The PAW files are Ni, Al_GW, O, C, F and H. Each energy is the difference of two self-consistent total energies, with and without the hole (ΔSCF). The hole is spherical and has no spin, and the rest of the core is frozen. The runs have no spin. The electron goes to the Fermi level. Our own classical correction, for a charge and its mirror image with the calculated dipole, takes out the repulsion of the hole's periodic images. Charges are Bader's, from critic2, and count the hole's own. They're only a rough guide to a shift, since a hole makes its atom's basin swell, and the border between two atoms of one element moves easily. So a species' gain of Bader electrons overstates what the hole draws from the slab, most of all where its atom is bonded to the surface. A bond here is a distance within about 0.4 Å of the sum of two covalent radii.", "scale": "The calculation gives only differences, so each functional is made to match one measured line of each element, which no shift depends on: O 1s at 539.9 eV in H2O gas (as given by Ozaki et al., 2016); C 1s at 290.84 eV in CH4 gas (as given by Wang and Chong, 2025); F 1s at 694.31 eV in HF gas (as given by Beach, 1985); Ni 2p3/2 at 852.8 eV from the Fermi level in NiAl (as given by Hsu et al., 1988); Al 2p3/2 at 72.7 eV from the Fermi level in aluminium (as given by Preobrajenski et al., 2021).", "known_errors": "Our lab check was on faces of metals, clean and with atoms or small molecules. r²SCAN missed 19 measured shifts of the substrate's own top atoms by 0.07 eV on average, or 20% of their mean size (RPBE by 0.06 eV and PBEsol by 0.06 eV), and by 0.1 at most, and had the right sign in 15 of the 15 of 0.2 eV or more. It missed 34 binding energies by 0.20 eV on average, or 0.05% (RPBE by 0.26 eV and PBEsol by 0.27 eV), and by 0.7 at most. In a change of those from one species or surface to another it missed by 0.29 eV, or 23% of the changes' mean size. That met our own marks. It had no case like this one, with such a species on this sort of substrate, so these values' errors may be larger. The scale of Al is set in a metallic crystal, and carries over to other materials less well. On such scales r²SCAN's binding energies of gases were off from measurements by -0.1 to +0.1 eV for Sn, -1.2 to -0.3 eV for Ti, -1.1 to -0.3 eV for Cr, +0.3 to +0.4 eV for Fe and +0.2 to +0.9 eV for Co (at most 0.3%), and no other element was tested. A distance between such a line and another element's has that error too, and shifts between like compounds should be surer. On the molecules by which we chose the PAW files, r²SCAN's shifts differed on average from those of all-electron PySCF, whose whole core relaxes, by 0.03 eV for O (2%; 8 molecules; 0.05 eV in the final-state part alone), 0.05 eV for C (1%; 10 molecules; 0.03 eV in the final-state part alone), 0.03 eV for F (3%; 8 molecules; 0.01 eV in the final-state part alone), 0.08 eV for Ni (8%; 3 molecules; 0.23 eV in the final-state part alone) and 0.15 eV for Al (6%; 6 molecules; 0.09 eV in the final-state part alone). In tests on Al, Cu or Ru, a line moved by 0.02 eV on average and 0.07 at most with the holes twice as far apart, at the same coverage (6 holes, in PBEsol); by 0.01 eV on average and 0.02 at most with a finer k-mesh (6 holes, in PBEsol); by 0.04 eV on average and 0.14 at most with a cutoff of 600 eV and exact projectors (6 holes, in r²SCAN). At the top of a tall species the holes' distance moved one by 0.11 eV. No thicker slab of a metal was tested. No shift of a surface species from a free molecule was checked against measurements, and such a one also has the error of the face's vacuum level. The lines are for this coverage, and include the field of the species in the other cells. In three PBEsol tests outside metals, a quarter of the coverage moved a line by 0.14 to 0.37 eV, or 14 to 27% of the species' change to the vacuum level. A line also depends on its structure: bonds 0.02 Å shorter moved one molecule's Hf 4f by 0.22 eV.", "substrate": {"about": "Its own lines are of a hole in a supercell of 128 atoms of the bulk crystal, at the slab's calculated lattice. The scales' crystals have lattices of their own, so even a pure metal's line can differ a little from the one that sets its scale.", "binding_energy_eV": {"Ni 2p3/2": {"r²SCAN": 852.87, "RPBE": 852.87, "PBEsol": 852.87}, "Al 2p3/2": {"r²SCAN": 72.42, "RPBE": 72.48, "PBEsol": 72.46}}, "clean_face's_work_function_eV": {"r²SCAN": 4.83, "RPBE": 4.62, "PBEsol": 4.81}, "work_function_with_the_species_in_r²SCAN_eV": 4.99}, "lines": [{"line": "O 1s", "atom": "O1", "which_is": "O in CF3COOH, bonded to C, and to Al of the surface", "atoms_like_it_with_itself": 1, "bond_lengths_ang": {"C": [1.35], "surface Al": [1.8]}, "height_over_the_clean_face's_outermost_heavy_atom_ang": 1.8, "binding_energy_eV": {"r²SCAN": 530.79, "RPBE": 530.79, "PBEsol": 530.95}, "shifts": [{"from": "free CF3COOH's O bonded to C", "eV": {"RPBE": -3.87, "PBEsol": -3.72}, "initial-state_part_in_r²SCAN_eV": -0.45, "final-state_part_in_r²SCAN_eV": -3.39}], "in_r²SCAN": {"bader_charge_without_and_with_the_hole_e": [-1.34, -0.81], "species'_gain_of_bader_electrons_with_the_hole": 0.5, "correction_for_the_hole's_images_already_included_eV": -0.02}}, {"line": "C 1s", "atom": "C2", "which_is": "C in CF3COOH, bonded to 2 O and C, and to Ni of the surface", "atoms_like_it_with_itself": 1, "bond_lengths_ang": {"O": [1.35, 1.56], "C": [1.53], "surface Ni": [1.96]}, "height_over_the_clean_face's_outermost_heavy_atom_ang": 1.7, "binding_energy_eV": {"r²SCAN": 286.67, "RPBE": 286.61, "PBEsol": 286.77}, "shifts": [{"from": "free CF3COOH's C bonded to 2 O and C", "eV": {"r²SCAN": -4.91, "RPBE": -4.79, "PBEsol": -4.66}, "initial-state_part_in_r²SCAN_eV": -0.94, "final-state_part_in_r²SCAN_eV": -3.97}], "in_r²SCAN": {"bader_charge_without_and_with_the_hole_e": [0.84, -0.01], "species'_gain_of_bader_electrons_with_the_hole": 0.67, "correction_for_the_hole's_images_already_included_eV": -0.02}}, {"line": "F 1s", "atom": "F3", "which_is": "F in CF3COOH, bonded to C", "atoms_like_it_with_itself": 3, "bond_lengths_ang": {"C": [1.34]}, "height_over_the_clean_face's_outermost_heavy_atom_ang": 2.9, "binding_energy_eV": {"r²SCAN": 687.48, "RPBE": 687.43, "PBEsol": 687.47}, "shifts": [{"from": "free CF3COOH's F bonded to C", "eV": {"r²SCAN": -2.26, "RPBE": -2.32, "PBEsol": -2.26}, "initial-state_part_in_r²SCAN_eV": -0.19, "final-state_part_in_r²SCAN_eV": -2.07}], "in_r²SCAN": {"bader_charge_without_and_with_the_hole_e": [-0.68, 0.04], "species'_gain_of_bader_electrons_with_the_hole": 0.35, "range_of_the_like_atoms'_initial-state_shifts_from_this_one_eV": [-0.11, 0.02], "correction_for_the_hole's_images_already_included_eV": -0.16}}, {"line": "O 1s", "atom": "O4", "which_is": "O in CF3COOH, bonded to H and C, and to Al of the surface", "atoms_like_it_with_itself": 1, "bond_lengths_ang": {"H": [0.97], "C": [1.56], "surface Al": [1.9]}, "height_over_the_clean_face's_outermost_heavy_atom_ang": 1.9, "binding_energy_eV": {"r²SCAN": 532.94, "RPBE": 532.9, "PBEsol": 533.0}, "shifts": [{"from": "free CF3COOH's O bonded to H and C", "eV": {"r²SCAN": -3.6, "RPBE": -3.65, "PBEsol": -3.51}, "initial-state_part_in_r²SCAN_eV": -0.26, "final-state_part_in_r²SCAN_eV": -3.34}], "in_r²SCAN": {"bader_charge_without_and_with_the_hole_e": [-1.24, -0.83], "species'_gain_of_bader_electrons_with_the_hole": 0.47, "correction_for_the_hole's_images_already_included_eV": -0.03}}, {"line": "C 1s", "atom": "C5", "which_is": "C in CF3COOH, bonded to 3 F and C", "atoms_like_it_with_itself": 1, "bond_lengths_ang": {"F": [1.34, 1.34, 1.35], "C": [1.53]}, "height_over_the_clean_face's_outermost_heavy_atom_ang": 2.9, "binding_energy_eV": {"r²SCAN": 291.44, "RPBE": 291.21, "PBEsol": 291.28}, "shifts": [{"from": "free CF3COOH's C bonded to 3 F and C", "eV": {"r²SCAN": -2.87, "RPBE": -2.9, "PBEsol": -2.83}, "initial-state_part_in_r²SCAN_eV": -0.47, "final-state_part_in_r²SCAN_eV": -2.4}], "in_r²SCAN": {"bader_charge_without_and_with_the_hole_e": [1.82, 0.86], "species'_gain_of_bader_electrons_with_the_hole": 0.51, "correction_for_the_hole's_images_already_included_eV": -0.11}}, {"line": "Ni 2p3/2", "atom": "Ni6", "which_is": "surface Ni bonded to 6 Al and 4 Ni, and to C of the species", "atoms_like_it_with_itself": 1, "bond_lengths_ang": {"Al": [2.4, 2.42, 2.44, 2.44, 2.6, 2.7], "Ni": [2.74, 2.84, 2.92, 3.02], "species C": [1.96]}, "height_over_the_clean_face's_outermost_heavy_atom_ang": -0.1, "binding_energy_eV": {"r²SCAN": 853.1, "RPBE": 853.06, "PBEsol": 853.04}, "shifts": [{"from": "the substrate's own line", "eV": {"r²SCAN": 0.23, "RPBE": 0.19, "PBEsol": 0.17}, "initial-state_part_in_r²SCAN_eV": 0.28, "final-state_part_in_r²SCAN_eV": -0.05}], "in_r²SCAN": {"bader_charge_without_and_with_the_hole_e": [-1.35, -0.7], "correction_for_the_hole's_images_already_included_eV": 0.0}}, {"line": "Al 2p3/2", "atom": "Al7", "which_is": "surface Al bonded to 6 Ni and 4 Al, and to O of the species", "atoms_like_it_with_itself": 2, "bond_lengths_ang": {"Ni": [2.43, 2.51, 2.56, 2.58, 2.59, 2.7], "Al": [2.82, 2.96, 3.0, 3.01], "species O": [1.8]}, "height_over_the_clean_face's_outermost_heavy_atom_ang": 0.1, "binding_energy_eV": {"r²SCAN": 72.68, "RPBE": 72.72, "PBEsol": 72.7}, "shifts": [{"from": "the substrate's own line", "eV": {"r²SCAN": 0.26, "RPBE": 0.25, "PBEsol": 0.24}, "initial-state_part_in_r²SCAN_eV": 0.22, "final-state_part_in_r²SCAN_eV": 0.04}], "in_r²SCAN": {"bader_charge_without_and_with_the_hole_e": [1.89, 0.6], "range_of_the_like_atoms'_initial-state_shifts_from_this_one_eV": [0.0, 0.27], "correction_for_the_hole's_images_already_included_eV": 0.0}}], "agreement_of_the_functionals": {"shifts_whose_sign_they_agree_on": 7, "shifts_whose_sign_they_disagree_on": 0, "their_mean_span": "0.11 eV, or 4% of the shifts' mean size"}, "clean_face's_top_atoms'_binding_energies_in_r²SCAN_eV": ["Al bonded to 6 Ni and 4 Al, 0.0 Å deep: 72.25", "Ni bonded to 6 Al and 4 Ni, 0.2 Å deep: 852.50", "Al bonded to 8 Ni and 6 Al, 2.1 Å deep: 72.27", "Ni bonded to 8 Al and 6 Ni, 2.1 Å deep: 852.83"], "structure": {"about": "In Å, with z along the outward normal. The atoms with lines are numbered, and the rest of the species and the slab's nearest atoms follow.", "cell_ang": [[11.43, 0.0, 0.0], [-5.715, 8.082, 0.0], [0.0, 0.0, 21.0]], "atoms": ["O1 0.00 0.00 0.00", "C2 -1.06 0.82 -0.10", "F3 -2.21 2.52 1.14", "O4 -2.33 -0.07 0.11", "C5 -1.12 1.75 1.13", "Ni6 -1.21 1.61 -1.89", "Al7 0.34 -0.59 -1.67", "F -1.12 1.03 2.27", "F -0.05 2.55 1.16", "H -2.08 -0.75 0.76", "Al -2.67 -0.53 -1.70", "Al -2.62 3.54 -1.78", "Al -2.60 1.49 -3.87", "Ni 1.73 -2.56 -2.00", "Al 0.26 1.49 -3.84", "Al 0.29 3.53 -1.80", "Ni -1.18 -2.55 -2.02", "Ni 1.69 -0.52 -3.86", "Ni -1.16 -0.52 -3.77", "Ni 1.81 1.52 -2.02", "Ni -1.17 3.49 -3.88", "Al 3.16 -0.54 -1.78", "Ni -4.12 1.52 -2.02", "Al 0.27 -2.55 -3.88"]}, "run_times": ["the ground state of a slab in VASP, in PBEsol and then RPBE and then r²SCAN (72 atoms): 1,301 s on 16 vCPUs (AMD EPYC).", "a core hole of a slab in VASP, in PBEsol and then RPBE and then r²SCAN, 7 runs (72 atoms): 704 to 1,627 s each on 16 vCPUs (AMD EPYC, Intel Xeon)."]}